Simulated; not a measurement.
{"formula": "MgIrGe", "space_group": "P-62m", "property": "plasma frequency and Fermi velocity", "method": {"name": "r²SCAN", "program": "The DFT code and BoltzTraP2 26.3.1", "known_error": "In our tests on 28 metals, its plasma frequencies missed the measured ones by 13% in the median and were mostly too high, most of all in the magnets Fe and FeSn, at 1.7 and 2.6 times the measured."}, "notes": ["BoltzTraP2 interpolated the bands from 126 irreducible k-points. The sums over the Fermi surface are at 300 K, without spin–orbit coupling. The plasma frequency is Drude's, unscreened. All electrons are taken to have one mean free path λ, which isn't calculated. Correlations that make electrons heavier are left out."], "caution": "The crystal's structure or ground state is in some doubt; see the notes after the results.", "structure": {"cell": {"a": 6.585, "c": 3.81}, "sites": [["Mg", "3f", 0.4109, 0, 0], ["Ir", "3g", 0.7457, 0, 0.5], ["Ge", "1a", 0, 0, 0], ["Ge", "2d", "1/3", "2/3", 0.5]], "relaxed_in": "r²SCAN", "starting_structure": "a calculated one from the Alexandria database"}, "values": {"plasma_frequency_eV": 4.4, "rms_fermi_velocity_1e5_m_per_s": 6.85, "resistivity_times_mean_free_path_1e-16_ohm_m2": 18.5, "lowest_plasma_frequency_eV": 3.52, "highest_plasma_frequency_eV": 5.76, "resistivity_times_mean_free_path_along_best_axis_1e-16_ohm_m2": 11.0, "resistivity_times_mean_free_path_along_worst_axis_1e-16_ohm_m2": 28.0}, "ground_state": {"method": "r²SCAN", "program": "dft", "energy_above_hull_meV_per_atom": 63, "magnetic_order": "none"}, "notes_on_the_results": {"notes": ["The plasma frequency is 3.52 eV in the ab plane and 5.76 along c, with a root mean square of 4.40. On their own k-mesh, these sums have 0.25 states per eV and atom at the Fermi level.", "The resistivity times λ is 28.0 × 10⁻¹⁶ Ω m² in the ab plane and 11.0 along c, with a harmonic mean of 18.5.", "The remaining notes are on the crystal's structure and ground state.", "The crystal lies 63 meV per atom above another structure of this formula, one from OQMD in space group Pnma."]}, "run_times": {"this_property": ["r²SCAN single point with band energies, 2 runs (9 atoms, 360 k-points): 24 s (bands at 56 k-points) and 34 s (bands at 126 k-points) on 4 vCPUs (Intel Xeon).", "r²SCAN single point with band energies (9 atoms, 360 k-points, bands at 320 k-points): 25 s on 16 vCPUs (Intel Xeon).", "BoltzTraP2, band interpolation and Boltzmann transport, 2 runs (9 atoms, 6 bands): 10 s (126 irreducible k-points) and 15 s (56 irreducible k-points) on 4 vCPUs (AMD EPYC).", "Together these used 12 vCPU-minutes."]}}